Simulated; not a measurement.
{"formula": "Na3NO4", "space_group": "Pbca", "property": "orbital make-up of the electronic states", "method": {"name": "r²SCAN, with Löwdin's projections of the states", "program": "our DFT code", "known_error": "In our tests on 61 crystals, our DFT code and VASP agreed within 0.05 eV on a centre and 1 point on a share nine times in ten, but another choice of orbitals often changes a share by 10 to 60% of itself, and typically moves a centre by 0.1 eV, or by 0.3 for an early metal's d and 0.7 for a metal's p."}, "notes": ["Our DFT code projects the states on free atoms' orbitals, made orthogonal by Löwdin's method, and our own script averages over energy, so counts and shares are approximate.", "A shell's centre is the mean energy of the middle 80% of its filled states, over all its element's atoms, and its marks are the means around their 10% and 90% points. Its count includes its share of the bonds, so a formally empty shell has one too.", "What a shell has below the lowest energy that is counted, as in the 2s bands of N, O and F, is left out, so its count can be short.", "Energies are from the valence-band top, and states are counted down to −12 eV. A shell may have gaps between its marks, so its centre is a mean and needn't be a level. Weight in a distant band can pull a mark far out, and the centre too.", "The shares of the highest filled and the lowest empty state are means over any states that are degenerate with them. Those within 0.3 eV can differ, since a flatter band nearby can outweigh that state.", "The remaining notes are on the crystal's structure and ground state.", "The gap in r²SCAN is typically 20 to 30% too narrow, by our tests."], "caution": "Some of these results are doubtful; see the notes after them.", "values": {"filled_shells": {"N 2p": {"electrons_per_atom": 1.6, "centre_eV": -7.23, "lower_mark_eV": -7.4, "upper_mark_eV": -7.1}, "O 2p": {"electrons_per_atom": 4.8, "centre_eV": -2.23, "lower_mark_eV": -7.4, "upper_mark_eV": -0.1}}, "shares_within_0.3_eV_of_the_valence_band_top_percent": {"O 2p": 99, "the rest": 1}, "shares_within_0.3_eV_of_the_conduction_band_bottom_percent": {"O 2p": 4, "the rest": 95}, "shares_of_the_highest_filled_state_percent": {"O 2p": 99, "the rest": 1}, "shares_of_the_lowest_empty_state_percent": {"O 2p": 2, "the rest": 98}}, "structure": {"cell": {"a": 8.546, "b": 9.542, "c": 9.055}, "sites": [["Na", "8c", 0.047, 0.105, 0.1232], ["Na", "8c", 0.12, 0.6481, 0.0396], ["Na", "8c", 0.1988, 0.113, 0.7414], ["N", "8c", 0.2088, 0.1197, 0.4001], ["O", "8c", 0.1016, 0.0198, 0.3568], ["O", "8c", 0.1334, 0.2368, 0.4546], ["O", "8c", 0.1933, 0.5657, 0.5074], ["O", "8c", 0.2024, 0.6585, 0.2788]], "relaxed_in": "r²SCAN", "starting_structure": "a calculated one from the Materials Project"}, "ground_state": {"method": "r²SCAN", "program": "our DFT code", "energy_above_hull_meV_per_atom": 0, "magnetic_order": "none"}, "notes_on_the_results": {"notes": ["The rest of the states lies in shells that aren't named, such as most elements' outer s, or in no orbital, as between the atoms. At the conduction-band bottom it is so large that the named shells are a poor description. Most metals' empty p shells aren't projected on, so their neighbours' counts and shares take in part of that weight."]}, "run_times": {"this_property": ["Our DFT code, r²SCAN single point with density of states (64 atoms, 3×3×3 k-mesh, 252-point k-mesh for the density of states): 62 s on 16 vCPUs (AMD EPYC)."]}}